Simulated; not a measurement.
{"formula": "Ag4Zn", "space_group": "I4/mmm", "property": "orbital make-up of the electronic states", "method": {"name": "r²SCAN, with Löwdin's projections of the states", "program": "our DFT code", "known_error": "In our tests on 61 crystals, our DFT code and VASP agreed within 0.05 eV on a centre and 1 point on a share nine times in ten, but another choice of orbitals often changes a share by 10 to 60% of itself, and typically moves a centre by 0.1 eV, or by 0.3 for an early metal's d and 0.7 for a metal's p."}, "notes": ["Our DFT code projects the states on free atoms' orbitals, made orthogonal by Löwdin's method, and our own script averages over energy, so counts and shares are approximate.", "A shell's centre is the mean energy of the middle 80% of its filled states, over all its element's atoms, and its marks are the means around their 10% and 90% points. Its count includes its share of the bonds, so a formally empty shell has one too.", "In our tests against measurement (in arXiv:1505.05245 and arXiv:2007.11150), r²SCAN put the d states of Zn and Cd 1.6 to 3.2 eV too high.", "Energies are from the Fermi level, and states are counted down to −12 eV, or −17 for Zn 3d. A shell may have gaps between its marks, so its centre is a mean and needn't be a level. Weight in a distant band can pull a mark far out, and the centre too.", "Densities of states are of both spins, and are converged to about 5%, except beside narrow peaks and in dips. Those at the Fermi level are averaged over about 0.1 eV, so beside a steep edge they take in its tail."], "caution": "Some of these results are doubtful; see the notes after them.", "values": {"filled_shells": {"Ag 4d": {"electrons_per_atom": 9.9, "centre_eV": -4.94, "lower_mark_eV": -6.3, "upper_mark_eV": -3.6}, "Zn 3d": {"electrons_per_atom": 10.0, "centre_eV": -7.82, "lower_mark_eV": -8.1, "upper_mark_eV": -7.0}}, "states_at_the_fermi_level_per_eV_per_atom": 0.26, "mean_states_per_eV_per_atom_in_ranges_from_the_fermi_level": {"−1.5 to 0 eV": 0.25, "−0.3 to 0 eV": 0.27, "0 to 0.3 eV": 0.26, "0 to 1.5 eV": 0.26}, "shares_at_the_fermi_level_percent": {"Ag 4d": 12, "the rest": 88}, "states_at_the_fermi_level_per_eV_per_atom_of_its_element": {"Ag 4d": 0.039, "Zn 3d": 0.005}}, "structure": {"cell": {"a": 2.887, "c": 19.915}, "sites": [["Ag", "4e", 0, 0, 0.1981], ["Ag", "4e", 0, 0, 0.407], ["Zn", "2a", 0, 0, 0]], "relaxed_in": "r²SCAN", "starting_structure": "a calculated one from the Alexandria database"}, "ground_state": {"method": "r²SCAN", "program": "our DFT code", "energy_above_hull_meV_per_atom": 8, "magnetic_order": "none"}, "notes_on_the_results": {"notes": ["Within 1.5 eV of the Fermi level the density of states, per eV and atom and averaged over about 0.1 eV, is highest (0.27) at −0.15 eV. Within 1.5 eV of the Fermi level it is lowest (0.23) at −1.40 eV.", "The rest of the states lies in shells that aren't named, such as most elements' outer s, or in no orbital, as between the atoms. At the Fermi level it is so large that the named shells are a poor description. Most metals' empty p shells aren't projected on, so their neighbours' counts and shares take in part of that weight."]}, "run_times": {"this_property": ["Our DFT code, r²SCAN single point with density of states (5 atoms, 12×12×12 k-mesh, 23×23×23 k-mesh for the density of states): 19 s on 16 vCPUs (Intel Xeon)."]}}